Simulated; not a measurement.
{"material": "amorphous SiO₂/largely crystalline HfO₂ with an oxide layer of 75% V and 25% Ta", "family": "dipole layers between amorphous silica and largely crystalline hafnia", "design": {"dopant": "Ta", "codopant": "V", "share": 75}, "added_cations_1e14_per_cm2": {"Ta": 1.81, "V": 5.44}, "method": "Learned potentials made this structure. NEP89 quenched the two films, and PET-MAD relaxed them, and then, with every mass set to 25 u, melted the middle of the stack at 5000 K, held it at 3200 K for 4.5 ps, cooled it to 1400 K in 9 ps and then to 100 K, and relaxed it. r²SCAN at 500 eV (PAW, Γ point, dipole correction) then relaxed it for up to 12 steps, towards 0.12 eV/Å. Atoms tagged 0 stayed where the potentials put them, and those tagged 2 moved as one body. The undoped stacks' and crystalline oxides' values were calculated beforehand in the DFT code, with the same PAW files. A threshold shift is the vacuum step of a blank, which is the same stack with a layer of HfO₂, less this stack's.", "check_against_measurements": "This method missed its check: for six elements, differences between mean shifts were 0.32 V off, where 0.25 was allowed and predicting no change gives 0.44. That supports a large change's direction, and not its size. The other quantities are unchecked. No measured shift was compared for V.", "limits": "There is no silicon channel, gate metal or fixed charge, and the layer was put at the interface by hand. The potentials have no explicit long-range electrostatics. PET-MAD's energies favour large dipoles more than r²SCAN's do, so it probably exaggerates differences between layers. The slab's free faces can set its gap. The melt's height is fixed by an assumed volume for each oxide, which the added thickness mostly repeats.", "note": "This is one small glass. Its step scatters from glass to glass by 0.6 to 1.2 V, depending on the layer, so only the mean of many is a prediction. A state's shares are as the DFT code divides it among the atoms, and another division would give other shares.", "zero_of_the_shifts": "The blank only adds HfO₂ to HfO₂, which should shift nothing, yet its vacuum step lies 0.26 ± 0.05 V from that of the stack with no layer, for an unknown cause. So the zero of these shifts is unsure by about that much, and those from the blank were mostly more negative than the measured ones.", "threshold_shift_of_all_cells_V": {"mean": -0.383, "standard_error": 0.068, "cells": 124, "mean_from_the_stack_with_no_layer": -0.123}, "r2SCAN": {"vacuum_step_hafnia_less_silica_eV": -0.783, "slab_gap_eV": 2.118, "highest_filled_state_shares": {"O": 0.93, "Si": 0.0, "Hf": 0.05, "Ta": 0.02, "V": 0.0}, "lowest_empty_state_shares": {"O": 0.24, "Si": 0.0, "Hf": 0.03, "Ta": 0.0, "V": 0.73}, "threshold_shift_V": 0.329, "largest_force_left_eV_per_angstrom": 0.086, "dopants": {"Ta": {"effective_coordination_number": 4.96, "oxygen_bond_angstrom": 1.946, "share_of_its_oxygens_on_Si": 0.0, "share_of_its_oxygens_on_Hf": 0.8}, "V": {"effective_coordination_number": 3.71, "oxygen_bond_angstrom": 1.713, "share_of_its_oxygens_on_Si": 0.22, "share_of_its_oxygens_on_Hf": 0.52}}, "Si_O_Si_bridges": 45, "oxygens_on_one_Si": 6, "O_O_bonds": 0}, "structure_from_the_learned_potentials": {"cell_angstrom": [10.5, 10.5, 30.0], "elements": "O O Si Si Si O O O Si O O Si O O Si O Si O Si Si O O O O O Si O Si O O O O Si O Si Si O O Si O O O O Si O O O O O O Si O O Si O O O O O O Si O Si O Si Si O O O Si Si O O O O O O O Hf O O Hf O Hf O Hf Hf O Hf O Hf Hf O O Hf O O O Hf O O O O O O Hf O O Hf O O Hf O O Hf O Hf O Hf O Hf Hf Hf O Hf O Hf O O O Hf O O O O O O O O O Hf O O Hf O O Ta O O O V V O V O O O O V V O O O Ta O O O O V O O O", "tags": "1110001110011001101110100001111000000010001001111010111100111110101110002211112111212211122112112221222112211121111121111221221112121211221111121111111111111111111111111111", "positions_angstrom": [[3.622, 9.276, 10.088], [9.905, 0.718, 10.48], [0.795, 6.835, 10.779], [5.177, 0.056, 6.794], [10.236, 8.836, 7.18], [8.065, 0.122, 8.493], [4.534, 6.362, 12.101], [1.49, 2.336, 10.093], [6.376, 1.002, 12.016], [1.141, 4.42, 7.574], [4.697, 5.555, 5.614], [10.397, 2.7, 13.884], [7.255, 2.239, 11.316], [2.021, 5.082, 5.209], [1.091, 3.98, 6.007], [1.8, 0.196, 11.593], [3.08, 6.818, 12.696], [6.965, 6.523, 6.757], [9.135, 10.074, 9.61], [4.487, 4.23, 9.089], [0.95, 6.2, 9.305], [5.476, 10.496, 8.357], [8.092, 6.866, 9.121], [4.266, 1.364, 6.395], [8.49, 2.088, 6.764], [3.159, 6.142, 5.739], [2.283, 10.496, 5.424], [4.738, 10.428, 9.806], [10.379, 4.258, 14.305], [0.418, 2.313, 12.419], [3.27, 5.221, 9.474], [9.384, 10.019, 6.384], [2.674, 8.983, 5.937], [4.204, 9.258, 6.515], [2.622, 1.268, 6.407], [8.585, 3.684, 6.421], [8.774, 4.814, 7.601], [2.877, 6.382, 7.326], [2.736, 1.936, 9.158], [6.706, 0.15, 6.188], [2.934, 7.616, 5.056], [1.292, 8.655, 6.769], [1.185, 8.395, 10.672], [8.154, 0.487, 6.915], [1.854, 2.555, 5.829], [8.429, 9.025, 10.628], [3.564, 3.086, 8.391], [4.422, 8.799, 14.792], [5.277, 3.831, 10.415], [9.471, 7.399, 6.987], [6.057, 3.32, 11.726], [7.084, 4.106, 5.83], [7.055, 6.919, 11.417], [0.739, 1.354, 11.16], [5.853, 10.396, 10.97], [6.44, 7.026, 13.864], [10.009, 3.853, 5.574], [5.543, 4.683, 7.977], [1.819, 6.183, 11.865], [9.727, 6.75, 11.2], [8.352, 7.399, 10.613], [6.458, 4.627, 12.582], [2.426, 9.244, 11.217], [2.164, 1.002, 7.967], [6.099, 6.222, 12.491], [2.068, 5.464, 8.39], [6.688, 8.984, 16.164], [3.888, 1.273, 10.054], [5.266, 2.121, 12.559], [8.352, 6.4, 7.62], [6.032, 5.204, 6.504], [10.206, 9.215, 8.761], [9.409, 3.214, 23.3], [1.903, 10.075, 22.681], [10.23, 1.568, 21.226], [8.31, 3.845, 16.016], [4.514, 9.868, 17.777], [1.85, 6.652, 19.018], [3.346, 8.475, 23.13], [10.238, 4.984, 21.353], [4.639, 6.72, 19.463], [3.328, 9.756, 16.152], [9.988, 8.558, 24.945], [5.906, 3.564, 22.019], [1.934, 1.48, 24.606], [3.115, 1.438, 22.943], [3.082, 6.055, 16.168], [5.037, 5.612, 22.013], [8.879, 8.482, 19.661], [4.163, 3.257, 23.096], [8.72, 1.296, 23.095], [0.966, 10.362, 20.886], [2.843, 8.107, 21.131], [6.844, 4.631, 23.84], [6.049, 10.363, 21.939], [4.8, 3.502, 20.164], [9.8, 6.908, 23.059], [7.246, 7.621, 24.871], [5.971, 6.495, 23.919], [2.218, 1.639, 21.142], [9.914, 10.05, 22.805], [1.539, 3.43, 22.806], [2.015, 8.526, 24.76], [6.765, 1.993, 22.853], [6.986, 1.251, 15.874], [0.66, 6.801, 24.52], [1.757, 6.69, 22.821], [2.526, 1.727, 17.335], [6.072, 7.286, 20.896], [2.402, 5.068, 21.099], [1.926, 4.906, 24.829], [3.63, 1.734, 19.444], [8.857, 2.157, 13.961], [9.599, 3.195, 19.49], [8.52, 5.014, 19.532], [7.509, 6.869, 19.545], [8.754, 5.118, 23.061], [7.746, 9.822, 18.639], [0.859, 3.307, 20.824], [3.63, 4.692, 17.517], [1.002, 6.691, 20.943], [3.057, 5.051, 23.121], [0.546, 3.263, 24.5], [0.77, 1.932, 15.017], [8.416, 8.418, 23.466], [9.93, 1.298, 24.788], [3.591, 8.502, 19.224], [7.621, 4.382, 21.23], [5.152, 6.641, 16.205], [7.413, 10.211, 23.464], [3.662, 4.944, 19.467], [9.95, 5.089, 24.841], [7.751, 0.956, 20.876], [5.43, 8.266, 22.683], [7.452, 6.717, 22.467], [5.276, 9.104, 20.259], [3.976, 6.642, 24.181], [4.342, 10.399, 23.368], [4.726, 1.17, 21.085], [7.711, 8.837, 21.277], [6.407, 0.087, 17.476], [0.978, 5.958, 16.322], [5.09, 1.959, 17.825], [0.722, 10.148, 24.394], [9.921, 6.57, 19.555], [2.235, 3.293, 19.338], [6.827, 3.193, 16.996], [10.03, 10.305, 19.424], [6.969, 4.456, 18.32], [2.982, 8.452, 12.519], [0.368, 6.668, 17.874], [5.774, 7.853, 15.256], [2.497, 10.286, 19.471], [9.617, 5.081, 15.729], [2.972, 7.923, 17.094], [9.571, 5.342, 17.602], [1.348, 10.074, 16.221], [5.412, 3.519, 15.79], [1.006, 1.216, 16.581], [8.049, 0.736, 14.54], [3.015, 6.384, 14.232], [3.948, 1.097, 15.335], [9.12, 10.18, 15.01], [8.916, 1.338, 19.49], [10.212, 1.462, 17.548], [7.56, 1.812, 18.208], [0.155, 8.492, 20.859], [8.892, 6.338, 15.149], [3.871, 2.637, 16.11], [2.889, 3.661, 15.317], [7.112, 0.133, 13.162], [10.206, 8.129, 17.648]]}, "structure_after_r2SCAN": {"cell_angstrom": [10.5, 10.5, 30.0], "elements": "O O Si Si Si O O O Si O O Si O O Si O Si O Si Si O O O O O Si O Si O O O O Si O Si Si O O Si O O O O Si O O O O O O Si O O Si O O O O O O Si O Si O Si Si O O O Si Si O O O O O O O Hf O O Hf O Hf O Hf Hf O Hf O Hf Hf O O Hf O O O Hf O O O O O O Hf O O Hf O O Hf O O Hf O Hf O Hf O Hf Hf Hf O Hf O Hf O O O Hf O O O O O O O O O Hf O O Hf O O Ta O O O V V O V O O O O V V O O O Ta O O O O V O O O", "tags": "1110001110011001101110100001111000000010001001111010111100111110101110002211112111212211122112112221222112211121111121111221221112121211221111121111111111111111111111111111", "positions_angstrom": [[3.71, 9.232, 10.189], [9.904, 0.679, 10.507], [0.81, 6.804, 10.808], [5.177, 0.056, 6.794], [10.236, 8.836, 7.18], [8.065, 0.122, 8.493], [4.508, 6.368, 12.175], [1.486, 2.295, 10.122], [6.318, 1.042, 12.07], [1.141, 4.42, 7.574], [4.697, 5.555, 5.614], [10.414, 2.488, 13.964], [7.248, 2.277, 11.453], [2.021, 5.082, 5.209], [1.091, 3.98, 6.007], [1.822, 0.137, 11.603], [3.047, 6.769, 12.799], [6.965, 6.523, 6.757], [9.126, 10.058, 9.614], [4.495, 4.231, 9.099], [0.948, 6.156, 9.334], [5.476, 10.496, 8.357], [8.089, 6.844, 9.13], [4.266, 1.364, 6.395], [8.49, 2.088, 6.764], [3.159, 6.142, 5.739], [2.283, 10.496, 5.424], [4.764, 10.42, 9.824], [10.447, 4.025, 14.445], [0.438, 2.194, 12.481], [3.278, 5.224, 9.47], [9.384, 10.019, 6.384], [2.674, 8.983, 5.937], [4.204, 9.258, 6.515], [2.622, 1.268, 6.407], [8.585, 3.684, 6.421], [8.774, 4.814, 7.601], [2.877, 6.382, 7.326], [2.731, 1.918, 9.174], [6.706, 0.15, 6.188], [2.934, 7.616, 5.056], [1.292, 8.655, 6.769], [1.264, 8.34, 10.654], [8.154, 0.487, 6.915], [1.854, 2.555, 5.829], [8.409, 9.005, 10.619], [3.57, 3.072, 8.426], [4.363, 8.621, 15.073], [5.312, 3.856, 10.42], [9.471, 7.399, 6.987], [6.019, 3.349, 11.774], [7.084, 4.106, 5.83], [7.058, 6.889, 11.446], [0.754, 1.289, 11.182], [5.909, 10.464, 10.953], [6.424, 7.044, 13.905], [10.009, 3.853, 5.574], [5.543, 4.683, 7.977], [1.798, 6.148, 11.931], [9.735, 6.76, 11.214], [8.348, 7.378, 10.624], [6.407, 4.638, 12.659], [2.471, 9.187, 11.273], [2.164, 1.002, 7.967], [6.079, 6.235, 12.532], [2.068, 5.464, 8.39], [6.725, 8.774, 16.331], [3.873, 1.238, 10.061], [5.168, 2.148, 12.539], [8.352, 6.4, 7.62], [6.032, 5.204, 6.504], [10.206, 9.215, 8.761], [9.495, 2.823, 23.444], [1.989, 9.684, 22.826], [10.322, 1.212, 21.389], [8.35, 3.576, 16.139], [4.58, 9.78, 18.117], [1.876, 6.264, 19.126], [3.431, 8.084, 23.274], [10.331, 4.588, 21.517], [4.667, 6.315, 19.643], [3.323, 9.673, 16.473], [10.073, 8.168, 25.089], [5.982, 3.173, 22.161], [2.019, 1.089, 24.75], [3.2, 1.048, 23.088], [3.142, 5.999, 16.294], [5.128, 5.22, 22.196], [8.953, 8.123, 19.814], [4.249, 2.866, 23.24], [8.806, 0.905, 23.24], [1.011, 9.996, 21.058], [2.931, 7.711, 21.289], [6.93, 4.24, 23.985], [6.148, 9.96, 22.099], [4.83, 3.145, 20.294], [9.886, 6.518, 23.203], [7.332, 7.231, 25.016], [6.057, 6.104, 24.064], [2.324, 1.278, 21.274], [10.0, 9.659, 22.949], [1.624, 3.04, 22.951], [2.1, 8.136, 24.904], [6.845, 1.61, 23.007], [7.13, 1.012, 16.063], [0.746, 6.41, 24.664], [1.843, 6.3, 22.966], [2.559, 1.163, 17.318], [6.142, 6.859, 21.049], [2.477, 4.665, 21.19], [2.012, 4.515, 24.974], [3.738, 1.307, 19.582], [8.862, 1.974, 14.017], [9.695, 2.827, 19.626], [8.59, 4.64, 19.672], [7.58, 6.517, 19.688], [8.839, 4.728, 23.205], [7.83, 9.533, 18.806], [0.97, 2.93, 20.943], [3.578, 4.502, 17.515], [1.07, 6.3, 21.09], [3.143, 4.66, 23.265], [0.631, 2.872, 24.645], [0.723, 1.605, 15.07], [8.502, 8.027, 23.61], [10.015, 0.907, 24.932], [3.711, 8.177, 19.431], [7.688, 3.999, 21.349], [5.224, 6.418, 16.279], [7.499, 9.821, 23.608], [3.679, 4.541, 19.5], [10.036, 4.698, 24.985], [7.853, 0.581, 21.054], [5.516, 7.876, 22.827], [7.537, 6.329, 22.609], [5.392, 8.7, 20.425], [4.061, 6.251, 24.326], [4.427, 10.008, 23.512], [4.84, 0.779, 21.199], [7.797, 8.462, 21.437], [6.504, -0.186, 17.646], [1.042, 5.782, 16.455], [5.109, 1.819, 17.907], [0.807, 9.757, 24.538], [9.972, 6.187, 19.732], [2.314, 2.848, 19.381], [6.854, 2.904, 17.127], [10.105, 9.96, 19.581], [7.035, 4.167, 18.444], [2.944, 8.406, 12.62], [0.398, 6.331, 18.026], [5.766, 7.714, 15.379], [2.538, 9.891, 19.66], [9.631, 4.804, 15.862], [3.105, 7.765, 17.349], [9.67, 4.982, 17.74], [1.315, 9.709, 16.226], [5.485, 3.295, 15.867], [0.947, 0.833, 16.608], [8.02, 0.57, 14.582], [2.996, 6.263, 14.327], [4.229, 0.756, 15.48], [9.037, 9.902, 14.859], [8.968, 0.979, 19.638], [10.176, 1.053, 17.618], [7.558, 1.535, 18.424], [0.23, 8.114, 20.997], [8.89, 6.074, 15.329], [4.005, 2.324, 16.176], [2.914, 3.139, 15.34], [6.929, 0.147, 13.266], [10.21, 7.8, 17.869]]}, "run_times": ["melt and quench of 2 cells with the learned potential PET-MAD, 64 runs (172 atoms): 4,335 to 5,712 s each on 4 vCPUs (AMD EPYC).", "r²SCAN relaxation, 128 runs (172 atoms): 114 to 1,247 s each on 16 vCPUs (AMD EPYC, Intel Xeon).", "HSE06 single point, 4 runs (172 atoms): 740 to 2,369 s each on 16 vCPUs (AMD EPYC, Intel Xeon)."]}